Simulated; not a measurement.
{"formula": "Cu2ZnSi0.333Ge0.667Te4", "space_group": "I-42m", "property": "random alloy", "of": {"alloy": "Cu2ZnSi1-xGexTe4", "x": 0.667}, "method": {"name": "r²SCAN+rVV10 on a special quasirandom cell of 96 atoms, at 0 K and without the entropy of mixing; the gap is HSE06's without spin–orbit coupling, self-consistent on one k-point, plus what a dense mesh adds in the end members, and with degenerate band edges averaged", "program": "The DFT code, and icet 4.0 for the arrangement", "known_error": "In our tests on 80 compounds of Cu or Ag, HSE06 missed the measured gap by 0.35 eV on average, and was usually too narrow."}, "notes": ["The gap with spin–orbit coupling is HSE06's, less the 0.14 eV that the coupling takes from the end members' gaps in r²SCAN+rVV10, in proportion.", "In our tests two codes' mixing energies differed by up to 1.3 meV per atom, which here would be 0.05 eV in the interaction parameter.", "The cell holds only 4 Si atoms, so it is a rough stand-in for a random alloy, above all for the bowing.", "The distances are means over each shared site's 4 nearest atoms.", "Coordinates of k are in the reciprocal axes of the conventional cell."], "structure": {"cell": {"a": 5.979, "c": 11.893}, "sites": [["Cu", "4d", 0, 0.5, 0.25], ["Zn", "2a", 0, 0, 0], [{"Si": 0.333, "Ge": 0.667}, "2b", 0, 0, 0.5], ["Te", "8i", 0.2465, 0.2465, 0.3684]], "relaxed_in": "r²SCAN+rVV10", "starting_structure": "one between the relaxed Cu2ZnSiTe4 and Cu2ZnGeTe4, both begun in the structure of Cu2ZnSiTe4, which is a calculated one from the Materials Project"}, "values": {"band_gap_eV": 0.56, "band_gap_with_spin_orbit_eV": 0.42, "gap_type": "indirect", "valence_top_at": "Γ", "conduction_bottom_at": "zone-boundary point k = (0.5, 0.5, 0)", "least_direct_gap_eV": 0.69, "bowing_at_this_x_eV": 0.21, "end_members_gaps_in_this_structure_eV": {"Cu2ZnSiTe4": 1.04, "Cu2ZnGeTe4": 0.39}, "mixing_energy_meV_per_atom": 0.3, "interaction_parameter_eV_per_shared_site": 0.01, "formation_energy_eV_per_atom": -0.204, "density_g_per_cm3": 5.94, "volume_Å3_per_atom": 26.57, "volume_above_vegards_law_percent": 0.0, "mean_nearest_neighbour_distances_Å": {"Si–Te": 2.56, "Ge–Te": 2.63}}, "ground_state": {"method": "r²SCAN+rVV10", "program": "dft", "energy_above_hull_meV_per_atom": 14}, "notes_on_the_results": {"notes": ["Among measured and predicted phases the hull is of Cu3GeTe4 (I-42m), ZnTe (F-43m), Si2Te3 (P1), Cu4Si (P2_13) and Ge, and lies 14 meV per atom below the end members in this structure, from which the mixing energy is taken.", "The structure is the supercell's average, in Cu2ZnSiTe4's symmetry, and the atoms lie up to 0.06 Å from its sites. A learned potential took the relaxation's first steps, and DFT finished it.", "The formation energy is relative to fcc Cu, hcp Zn, diamond Ge, diamond Si and trigonal Te."]}, "run_times": {"this_property": ["r²SCAN+rVV10 single point, 4 runs (8 atoms): from 8 s (75 k-points, spin-polarised) to 12 s (256 k-points) on 4 vCPUs (AMD EPYC), summing to 40 s.", "r²SCAN+rVV10 relaxation (8 atoms, 5×5×5 k-mesh, 5 steps): 19 s on 4 vCPUs (Intel Xeon Platinum 8375C).", "r²SCAN+rVV10 single point with band energies, 2 runs (8 atoms, 147 k-points): 13 s (bands at 7 k-points) and 21 s (bands at 70 k-points) on 4 vCPUs.", "r²SCAN+rVV10+SOC single point with band energies (8 atoms, 75 k-points, bands at 8 k-points): 35 s on 4 vCPUs (AMD EPYC).", "r²SCAN+rVV10+SOC single point with band energies (8 atoms, 75 k-points, with a search for the band edges over many further k-points): 22 s on 16 vCPUs (Intel Xeon).", "The learned potential PET-MAD, first guess at the structure, which DFT may not use (8 atoms): 11 s on 4 vCPUs (AMD EPYC).", "r²SCAN+rVV10 single point, 7 runs (8 atoms): from 10 s (147 k-points, light settings) to 21 s (432 k-points) on 4 vCPUs (AMD EPYC), summing to 1.7 min.", "r²SCAN+rVV10 relaxation, 2 runs: 10 s (8 atoms, 200 k-points, 5 steps) and 2.6 min (96 atoms, 2×2×2 k-mesh, 4 steps) on 16 vCPUs (AMD EPYC).", "r²SCAN+rVV10 single point with band energies, 3 runs: from 12 s (8 atoms, 200 k-points, bands at 112 k-points) to 44 s (96 atoms, 1 k-point, bands at 3 k-points) on 16 vCPUs (AMD EPYC), summing to 78 s.", "r²SCAN+rVV10 single point with band energies, 3 runs (8 atoms): from 8 s (12 k-points, bands at 3 k-points) to 16 s (200 k-points, bands at 14 k-points) on 4 vCPUs (AMD EPYC), summing to 34 s.", "The learned potential PET-MAD, relaxations of the shaken end members, with the choice of their supercell (96 atoms): 45 s on 4 vCPUs (AMD EPYC).", "HSE06 single point with band energies, 4 runs (8 atoms, bands at 3 k-points): from 20 s (12 k-points) to 24 s (75 k-points) on 16 vCPUs (AMD EPYC), summing to 88 s.", "icet and the learned potential PET-MAD, search for a special quasirandom structure, and its relaxation to start DFT from (96 atoms): 36 s on 4 vCPUs (AMD EPYC).", "r²SCAN+rVV10+SOC single point with band energies, 2 runs (8 atoms, 12 k-points, bands at 3 k-points): 22 s each on 4 vCPUs (AMD EPYC).", "HSE06 single point with unfolded bands (96 atoms, 1 k-point, bands at 2 k-points): 47 min on 32 vCPUs (AMD EPYC).", "Together these used 27 vCPU-hours.", "Of these, the runs added for a random alloy's supercell (methods run: r²SCAN+rVV10, a learned potential, HSE06, r²SCAN+rVV10+SOC) used 27 vCPU-hours.", "A calculation may also rest on runs that weren't added for it.", "Its runs, timed or not, include those on its pure end members."]}}